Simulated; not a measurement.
{"formula": "Hf6Co16Si7", "space_group": "Fm-3m", "property": "magnetocrystalline anisotropy and orbital moments", "method": {"name": "r²SCAN with spin–orbit coupling, by second variation with a local stand-in for r²SCAN's exchange–correlation kernel in the spins' response", "program": "dft", "known_error": "We haven't tested its orbital moments against measurements."}, "notes": ["Orbital moments are means over a site's atoms, within atomic spheres, in second variation, and positive where parallel to the atom's spin.", "The finest k-mesh has 125 points, with 196 empty bands and a smearing of 0.1 eV.", "The remaining notes are on the crystal's structure and ground state.", "r²SCAN can give a metal moments that are too large, or that the real one lacks, and can choose the wrong order."], "structure": {"cell": {"a": 11.3}, "sites": [["Hf", "24e", 0.293, 0, 0], ["Co", "32f", 0.1197, 0.1197, 0.1197], ["Co", "32f", 0.3272, 0.3272, 0.3272], ["Si", "4a", 0, 0, 0], ["Si", "24d", 0, 0.25, 0.25]], "relaxed_in": "r²SCAN", "starting_structure": "a calculated one from the Materials Project"}, "values": {"anisotropy_constant_MJ_per_m3": null, "orbital_moments_μB": {"spins along a": {"Co1": 0.037, "Co2": 0.045}}}, "ground_state": {"method": "r²SCAN", "program": "dft", "energy_above_hull_meV_per_atom": 0, "magnetic_order": "antiferromagnetic"}, "notes_on_the_results": {"notes": ["In the calculated order, spins are parallel out to 2.49 Å, and opposed in all of the Co1–Co1 pairs at 2.71 Å and in none at 3.83 Å. An element's sites are numbered as they come in the structure. The real crystal's pattern can be another.", "Spin–orbit coupling is added to the collinear state by second variation. In r²SCAN the spin moments within atomic spheres are Co1 ±0.74, Co2 ±1.13 μB.", "The crystal and its order are cubic, so to second order in the coupling no direction is favoured. The fourth-order constant that is left isn't calculated. In a metal it is usually some hundredths of a MJ/m³, but can be much more where an atom has a large orbital moment."]}, "run_times": {"this_property": ["r²SCAN single point with force-theorem magnetic anisotropy (29 atoms, 5×5×5 k-mesh, spin-polarised): 2.2 min on 16 vCPUs (AMD EPYC)."]}}